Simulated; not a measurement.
{"formula": "BaSr2LaSe4", "space_group": "P2/m", "property": "orbital make-up of the electronic states", "method": {"name": "r²SCAN+rVV10, with Löwdin's projections of the states", "program": "our DFT code", "known_error": "In our tests on 61 crystals, our DFT code and VASP agreed within 0.05 eV on a centre and 1 point on a share nine times in ten, but another choice of orbitals often changes a share by 10 to 60% of itself, and typically moves a centre by 0.1 eV, or by 0.3 for an early metal's d and 0.7 for a metal's p."}, "notes": ["Our DFT code projects the states on free atoms' orbitals, made orthogonal by Löwdin's method, and our own script averages over energy, so counts and shares are approximate.", "A shell's centre is the mean energy of the middle 80% of its filled states, over all its element's atoms, and its marks are the means around their 10% and 90% points. Its count includes its share of the bonds, so a formally empty shell has one too.", "Energies are from the Fermi level, and states are counted down to −12 eV, or −17 for Ba 5p, La 5d and Se 4p. A shell may have gaps between its marks, so its centre is a mean and needn't be a level. Weight in a distant band can pull a mark far out, and the centre too.", "Densities of states are of both spins, and are converged to about 5%, except beside narrow peaks and in dips. Those at the Fermi level are averaged over about 0.1 eV, so beside a steep edge they take in its tail.", "The rest of the states lies in shells that aren't named, such as most elements' outer s, or in no orbital, as between the atoms. Most metals' empty p shells aren't projected on, so their neighbours' counts and shares take in part of that weight.", "The empty d shells of Ba and Sr are projected on for the shares, and not for the counts.", "The d shells of Ba, Sr and La are wide enough to take in part of the neighbours' states, so their weight in the filled states and at the Fermi level can be too high.", "The f shell of La is empty in the free atom, so its count is mixed in from other states, and its weight in the filled states and at the Fermi level depends much on the projection.", "These states are calculated without spin–orbit coupling, which would split Ba 5p and Se 4p."], "values": {"filled_shells": {"Ba 5p": {"electrons_per_atom": 6.0, "centre_eV": -14.26, "lower_mark_eV": -14.9, "upper_mark_eV": -13.1}, "La 5d": {"electrons_per_atom": 2.0, "centre_eV": null, "lower_mark_eV": null, "upper_mark_eV": -0.2}, "La 4f": {"electrons_per_atom": 0.2, "centre_eV": -3.15, "lower_mark_eV": -4.3, "upper_mark_eV": -0.2}, "Se 4p": {"electrons_per_atom": 5.2, "centre_eV": -3.97, "lower_mark_eV": -4.9, "upper_mark_eV": -3.3}}, "states_at_the_fermi_level_per_eV_per_atom": 0.29, "mean_states_per_eV_per_atom_in_ranges_from_the_fermi_level": {"−1.5 to 0 eV": 0.083, "−0.3 to 0 eV": 0.25, "0 to 0.3 eV": 0.4, "0 to 1.5 eV": 1.52}, "shares_at_the_fermi_level_percent": {"La 5d": 43, "Sr 4d": 25, "Ba 5d": 16, "Se 4p": 6, "La 4f": 6, "the rest": 4}, "states_at_the_fermi_level_per_eV_per_atom_of_its_element": {"Ba 5d": 0.37, "Sr 4d": 0.29, "La 5d": 0.98, "La 4f": 0.14, "Se 4p": 0.036}}, "structure": {"cell": {"a": 7.673, "b": 4.417, "c": 7.719, "beta": 109.25}, "sites": [["Ba", "1a", 0, 0, 0], ["Sr", "1e", 0.5, 0.5, 0], ["Sr", "1g", 0.5, 0, 0.5], ["La", "1f", 0, 0.5, 0.5], ["Se", "2m", 0.2502, 0, 0.7402], ["Se", "2n", 0.2561, 0.5, 0.2647]], "relaxed_in": "r²SCAN+rVV10", "starting_structure": "a calculated one from the Alexandria database"}, "ground_state": {"method": "r²SCAN+rVV10", "program": "our DFT code", "energy_above_hull_meV_per_atom": 51, "magnetic_order": "none"}, "notes_on_the_results": {"notes": ["Part of La 5d lies far down, among the s bands, which pull its lower mark down to −10.5 eV, and can pull its centre too, which comes out at −3.69 eV, so neither is given as a value.", "Within 1.5 eV of the Fermi level the density of states, per eV and atom and averaged over about 0.1 eV, is highest (5.25) at +1.10 eV. It stays above half of that from +0.93 to +1.23 eV. Unaveraged, it is under 0.002, as in a gap or a very light band, from about −2.83 to −0.78 eV."]}, "run_times": {"this_property": ["Our DFT code, r²SCAN+rVV10 single point with density of states, 2 runs (8 atoms, 200 k-points, 1,215-point k-mesh for the density of states): 35 to 42 s each on 16 vCPUs (AMD EPYC).", "Of these, the runs added for the analysis of the shells (methods run: r²SCAN+rVV10) used 9.3 vCPU-minutes.", "Of these, the runs added for the analysis of the Fermi level (methods run: r²SCAN+rVV10) used 11 vCPU-minutes.", "A calculation may also rest on runs that weren't added for it."]}}